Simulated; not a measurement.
{"formula": "Pu2BrCl4", "space_group": "R-3m", "property": "electric field gradients and quadrupole couplings", "method": {"name": "r²SCAN+U (U = 1 eV on Pu)", "program": "dft", "known_error": "In our tests on 74 crystals, none a known magnet or with a U, 83 quadrupole couplings lay typically 10% from the measured ones, but small ones can be far off, and in four salts with nearly degenerate d orbitals Fe's Mössbauer splittings were mostly 1.6 to 3 times too large."}, "notes": ["The gradients are for atoms at rest. Vzz is the tensor's principal value of largest size. A coupling is the size of eQVzz/h, for the isotope's tabulated quadrupole moment Q (Stone, IAEA, INDC(NDS)-0833, 2021). A site's number counts its element's sites in the structure's order.", "Spin–orbit coupling is left out, which can move the gradients at and beside Pu. In our tests it moved some heavy elements' by next to nothing, and Bi's in Bi₂Se₃ by over half.", "The gradients are those of the magnetic state, whose order, uneven filling of the orbitals or slight distortion can give a site a gradient or an asymmetry that the structure's symmetry forbids. Where it makes a site's atoms differ, the largest is given. An NQR line leaves out the hyperfine field of that order, which would split it.", "The remaining notes are on the crystal's structure and ground state.", "In our tests, r²SCAN+U put plutonium's dihalides, Pu₂Cl₅ and Pu₂Br₅ 40 to 110 meV per atom below mixtures of the metal and the trihalide. That is doubtful, since a study of the phase diagram of Pu and PuCl₃ found no lower chloride (Los Alamos report LADC-5728).", "The ground state's moments on plutonium are the spins alone, without the orbital moments that spin–orbit coupling brings. The real moments on plutonium, and their order, may be quite different, and in many such metals they vanish.", "r²SCAN+U can choose the wrong magnetic order, or give one to a crystal that really has none."], "caution": "Some of these results are doubtful; see the notes after them.", "values": {"sites": {"Pu": {"Vzz_1e21_V_per_m2": null}, "Br": {"Vzz_1e21_V_per_m2": 17.5, "asymmetry": 0.0, "isotope": "79Br", "quadrupole_coupling_size_MHz": 131, "highest_NQR_line_MHz": 65.5}, "Cl1": {"Vzz_1e21_V_per_m2": 1.46, "asymmetry": 0.0, "Vzz_axis": "along c (towards a neighbouring Pu)", "isotope": "35Cl", "quadrupole_coupling_size_MHz": 2.89, "highest_NQR_line_MHz": 1.45}, "Cl2": {"Vzz_1e21_V_per_m2": -5.52, "asymmetry": 0.0, "Vzz_axis": "along c", "isotope": "35Cl", "quadrupole_coupling_size_MHz": 10.9, "highest_NQR_line_MHz": 5.45}}}, "structure": {"cell": {"a": 4.936, "c": 29.543}, "sites": [["Pu", "6c", 0, 0, 0.0985], ["Br", "3a", 0, 0, 0], ["Cl", "6c", 0, 0, 0.1984], ["Cl", "6c", 0, 0, 0.4127]], "relaxed_in": "r²SCAN+U (U = 1 eV on Pu)", "starting_structure": "a calculated one from the Alexandria database"}, "ground_state": {"method": "r²SCAN+U", "program": "dft", "energy_above_hull_meV_per_atom": 51, "magnetic_order": "ferromagnetic", "kind_of_order_is_decided_in_this_method": false}, "notes_on_the_results": {"notes": ["In 10²¹ V/m², Vzz comes out as −8.74 (asymmetry 0.00) at Pu. That isn't given as a value, since the f shell may be partly filled, and this calculation can't be relied on for which of its orbitals are filled.", "By Löwdin's projections, Cl1's p orbital along the axis of Vzz holds 1.79 electrons, and the two across it 1.81 each on average; Cl2's p orbital along the axis of Vzz holds 1.86 electrons, and the two across it 1.77 each on average. These counts move charge from anions to cations, so they compare only between sites with like neighbours, and to about 0.03 electron. In our tests an imbalance of under 0.2 electron followed the gradient poorly.", "At Br, a coarser mesh of k-points may change the gradient by up to a quarter, or by 0.04 × 10²¹ V/m² where it is small.", "The remaining notes are on the crystal's structure and ground state.", "The magnetic order is undecided, since the lowest states are too close to rank with confidence.", "The electrons with a U may settle in several states, and this is the lowest that a search found in this cell.", "The crystal comes out as a metal with its U, which suits insulators: a U favours moments, and an order of charges or orbitals that would open a gap can be missed."]}, "run_times": {"this_property": ["r²SCAN+U single point with electric field gradients, 2 runs (7 atoms, spin-polarised): 50 s (1,323 k-points) and 2.1 min (2,646 k-points) on 16 vCPUs (Intel Xeon).", "r²SCAN+U single point (7 atoms, 400 k-points, spin-polarised): 59 s on 4 vCPUs (Intel Xeon).", "Together these used 51 vCPU-minutes."]}}